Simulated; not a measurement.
{"film": "amorphous In–Ge oxide (In:Ge = 5:1)", "defect": "one H in an oxygen vacancy", "series": "Single H atoms in oxygen vacancies in amorphous In–Ge oxide (In:Ge = 5:1), from site to site", "method": "Plane-wave PAW DFT in our DFT code, at the one k-point (¼, ¼, ¼) and at the film's own fixed lattice. r²SCAN found the structures, with the middle of a smooth cutoff at 330 eV in the searches and then at 540 eV. HSE06, DD-PBE0 and HISS are single points at those structures, at 510 eV. DD-PBE0 has 1/ε∞ = 0.26 of exact exchange, by the film's calculated ε∞, and HISS is a double range-separated hybrid. An even number of electrons was relaxed without spin, and then tested for a lower magnetic state in r²SCAN, but in the hybrids only at saddles with a narrow gap. \"HSE06, relaxed\" is no single point, but has each structure converged again in HSE06. At each charge DFT relaxed starting structures about the site, and for a full shell that stayed there a learned potential proposed more. The lowest form at the site was taken, which needn't be the lowest in the cell. Where hops were searched, it then settled, step by step, into any lower minimum that it reaches with its electrons kept, either over less than 0.2 eV or, if that minimum is no hop away, by a way no higher than its lowest hop. Values are for the settled form unless they say otherwise. Only forms with the H on metal were searched, and a hydroxyl beside trapped electrons may lie lower, as one did by 1.1 eV in r²SCAN in a cell of amorphous SnO₂. Further electrons count as the defect's if a metal within 4.2 Å of the H has a good share of them, so their trap may be a new bond beside it. Some starts at −1 moved metals, an O or the H by 1 to 3 Å to make room for one, and how fast such a form arises is unknown. The learned potential followed up only the first round of those starts, and only where that gave a new or lower form. A formation energy has the Fermi level at the conduction edge, counts O from ½O₂ and H from ½H₂ at rest, and has Kumagai and Oba's correction for a charge's images. A level (q/q′) is the Fermi level at which those charges tie. Levels are counted from the same method's conduction edge in the perfect cell, with its atoms at rest, so a negative one is in the gap and a positive one in the band. That edge is at Γ, from a 2×2×2 mesh. Electrons that spread over more than a quarter of the atoms are the band's, and give no value. Atoms' shares and charges, lengths and harmonic wavenumbers are r²SCAN's. A free energy adds the ideal gas and three modes for each atom that comes or goes, and no other change in the film's vibrations or edges. To see whether the glass itself had relaxed, each full shell's form was undone, with any missing O put back in the best of up to 25 holes. A form one hop away wasn't, and may include such a gain. It's the end of one of the lowest few hops, and others may end lower. A metal counts as bonded to O and to H within 2.65 and 2.45 Å for In and 2.35 and 2.1 Å for Ge. A bond to O is broken or made if it passes that by 0.15 Å on both sides. Coordinates are in Å from the O, the vacant site, the H or the middle of two H.", "film's_making": "The film is modelled by 6 cubic and periodic cells of 155 atoms, with no surface and no hydrogen of their own. They're fully oxidised (In at +3, Ge at +4), so no cation dopes them, and they have no carriers. A learned potential cooled each from a melt, at 30 K/ps from 1,900 to 700 K, at no pressure. Its cations began mixed at random, and cells so small can't show whether they would separate. 1 more of this film's cells was dropped for beginning to crystallise. r²SCAN relaxed the cells to zero pressure, though a cube keeps a shear stress, mostly of 1 to 2 GPa, and aged them: it put a vacancy (neutral, and +2) or a proton at each O, or a hydride beside each metal atom, relaxed, undid that and relaxed again, and kept forms that were over 0.04 eV lower with no O–O or metal–metal bond. A wider search can still find lower ones. A sputtered or ALD film isn't made so, and its structure may differ.", "known_errors": "A random sample of defects was repeated, across some tens of amorphous oxides of In or Sn with various other cations. At the same structures, 34 r²SCAN levels differed in VASP by 0.03 eV, and 70 formation energies by 0.05 (root mean squares; 2 and 4% of the gap). From each method's conduction edge, 136 levels lay on average 0.53 eV higher in r²SCAN than in the RPA with G₀W₀'s edge, and 0.38 higher in HSE06 (20 and 14% of G₀W₀'s gap). DD-PBE0's and HISS's differed from the RPA's by 2 and 4% of it (root mean squares), though their gaps are 19 and 23% wider. None of those was a one-electron level, or that of a hydroxyl's own search. The following tests are of the same methods in amorphous In–Ga–Zn oxides, and not in this film. At 34 sites r²SCAN's search was repeated with twice the effort and another seed. Of their 60 forms, 49 kept their energy within 0.05 eV. Seven came out lower, by up to 0.4 eV (about 30% of r²SCAN's gap), and four higher, by up to 0.75. Forms in five compositions were relaxed again in cells eight times as large, in r²SCAN at the lower cutoff and with no new search. Some bare vacancies then gave their electrons to the band, and fell by 0.4 to 1.5 eV (30% of r²SCAN's gap or more), so the small cell can hold forms that a film wouldn't. They were all three neutral ones whose filled level lay within 0.3 eV of the conduction edge, three of 13 from there to 0.7, and seven of nine at +1 within 0.6, but none of 13 deeper forms. With electrons kept at the defect, 39 levels moved by 0.05 eV (root mean square; 4% of that gap), and 81 formation energies by 0.06, but 20 others, in which more than five atoms move over 0.5 Å, by 0.18 (15%). Those tests were made before starts that rearrange the film were added at −1. With about twice the starts, that form's energy then stayed within 0.05 eV at 11 of 16 sites, fell at two, by up to 0.7 eV (about half of r²SCAN's gap), and rose at three, by up to 0.5. In cells eight times as large, 20 forms with two electrons trapped beside one H were relaxed again too. Five of the nine whose filled level lay over r²SCAN's conduction edge or within 0.3 eV of it gave them to the band, but none of 11 deeper ones. With their electrons kept, their levels moved by 0.05 eV (root mean square; 3% of r²SCAN's gap).", "lab_check": "Nothing that this method gives for defects in this film has been checked against measurements. Against six measured amorphous oxides with Sn or Mg, HSE06's gaps were on average 31% too narrow, and HISS's and DD-PBE0's 12 and 15% off (root mean squares). What follows is of the same method in oxides of In, Ga and Zn alone. We found no measured thermodynamic level or formation energy of this defect in an amorphous film, so those and their trends with composition are unchecked. In crystalline ZnO, r²SCAN makes H on an O site a shallow donor, as is observed. Five of hydrogen's harmonic wavenumbers in crystalline ZnO and In₂O₃ were 5.3% from measured ones in r²SCAN (root mean square, with the stretches' anharmonicity taken out), which just misses our bar of 5%. This defect's two were 8% low and 5% high. HSE06's gap of amorphous InGaZnO₄ is 21% under measured ones, and DD-PBE0's and HISS's are 8 to 9% over.", "cell": {"atoms": "In50 Ge10 O95", "side_Å": 12.72, "film's_density_g/cm³": 6.45}, "site": "cell 2, site 104 (In4), an O that was chosen at random, apart from its cell's others", "that_O_in_the_perfect_film": {"its_metals_(and_how_many_O_each_has)": "In at 2.09 Å (5 O), In at 2.13 Å (6 O), In at 2.21 Å (6 O), In at 2.49 Å (5 O)", "Bader_charge_e": -1.3, "electron's_potential_energy_over_the_mean_at_O_eV": 0.33, "atoms_within_3.5_Å_xyz": "O 0.00 0.00 0.00; In 0.31 -0.47 2.01; In 0.21 0.99 -1.87; In -2.16 -0.47 -0.09; In 0.41 -2.31 -0.82; O 0.63 -1.06 -2.42; O -1.73 -0.97 1.92; O 0.99 -2.35 1.16; O -1.97 0.15 -2.22; O -1.68 -2.48 -0.82; O 0.68 1.56 2.77; O -3.05 1.44 -0.03; O 2.33 1.96 -1.47; O 0.81 3.30 0.78"}, "cell's_gap_eV": {"r²SCAN": 1.2, "HSE06": 2.17, "DD-PBE0": 2.95, "HISS": 3.1, "HSE06, relaxed": 2.23}, "calculated_static_permittivity_in_the_correction": 15.0, "charges": [{"charge": "+1", "starting_structures": "25", "hydrogen_is": "H on metal", "hydrogen": [{"nearest_O_Å": 2.806, "its_metals": "In at 1.95 Å (4 O), In at 2.09 Å (5 O)", "Bader_charge_e": -0.48}], "from_the_chosen_site_Å": 0.43, "film's_change": {"furthest_move": "O by 0.46 Å", "bonds_broken": "1 In–O", "bonds_made": "1 In–O"}, "atoms_within_3.5_Å_xyz": "H 0.00 0.00 0.00; In 0.22 -0.80 1.76; In 0.12 0.63 -1.98; In -2.47 -0.88 -0.25; O -1.84 -1.25 1.71; O 0.48 -1.42 -2.38; O 0.75 -2.68 0.86; O 0.56 1.19 2.60; O 0.68 2.92 0.62; O -2.06 -0.20 -2.28; O 2.23 1.51 -1.59; In 0.16 -3.06 -1.11; O -3.18 1.07 -0.15; Ge 1.74 2.27 1.91; O -1.11 2.30 -2.36", "H's_wavenumbers_cm⁻¹": [1208, 699, 606], "formation_energy_eV": {"r²SCAN": 2.65, "HSE06": 2.68, "DD-PBE0": 3.04, "HISS": 3.36, "HSE06, relaxed": 2.72}, "of_which_the_images'_correction_in_r²SCAN_eV": 0.1, "a_lower_form_one_hop_away": {"hop": "from H on metal to a hydroxyl", "barrier_in_r²SCAN_eV": 1.56, "formation_energy_eV": {"r²SCAN": 2.6, "HSE06": 2.6, "DD-PBE0": 2.99, "HISS": 3.55, "HSE06, relaxed": 2.62}}, "to_add_for_a_free_energy_eV": {"for its H, against 0.05 bar of H₂": {"100 °C": 0.27, "250 °C": 0.39}, "note": "Those two gases can't be in equilibrium together. In H₂, water sets a far lower potential for O, which wasn't calculated."}}, {"charge": "0", "starting_structures": "11, of which 4 gave electrons to the conduction band", "hydrogen_is": "H on metal", "hydrogen": [{"nearest_O_Å": 2.902, "its_metals": "In at 1.88 Å (4 O), In at 1.92 Å (4 O)", "Bader_charge_e": -0.44}], "trapped_electrons": {"of_the_highest_filled_level": "In with 4 O has 37% (and gains 0.52 e)"}, "has_settled_at_another_O_site": {"its_metals_(and_how_many_O_each_has)": "In at 2.02 Å (5 O), In at 2.10 Å (5 O), In at 2.12 Å (6 O)", "Bader_charge_e": -1.27, "electron's_potential_energy_over_the_mean_at_O_eV": 0.16}, "from_the_chosen_site_Å": 1.89, "film's_change": {"furthest_move": "O by 3.80 Å", "move_over_0.5_Å": "1 O and 2 In", "bonds_broken": "4 In–O", "bonds_made": "2 In–O"}, "trapped_electrons'_Kohn–Sham_level_eV": {"r²SCAN": -0.06, "HSE06": -0.53, "DD-PBE0": -1.26, "HISS": -1.1, "HSE06, relaxed": -0.54}, "formation_energy_eV": {"r²SCAN": 4.45, "HSE06": 4.21, "DD-PBE0": 4.22, "HISS": 4.42, "HSE06, relaxed": 4.19}}, {"charge": "−1", "starting_structures": "107, of which 52 gave electrons to the conduction band, 9 trapped their charge elsewhere in the film and 4 went to another place or bonding", "hydrogen_is": "H on metal", "hydrogen": [{"nearest_O_Å": 2.729, "its_metals": "In at 1.85 Å (5 O), In at 2.18 Å (5 O)", "Bader_charge_e": -0.46}], "trapped_electrons": {"of_the_highest_filled_level": "In with 3 O has 20% (and gains 0.63 e), In with 3 O has 19% (and gains 0.60 e)", "closest_of_those_metals": "In–In at 2.71 Å, against 3.38 in the perfect film"}, "from_the_chosen_site_Å": 0.84, "film's_change": {"furthest_move": "O by 2.39 Å", "move_over_0.5_Å": "3 O, 1 Ge and 2 In", "bonds_broken": "6 In–O", "bonds_made": "5 In–O and 2 Ge–O"}, "atoms_within_3.5_Å_xyz": "H 0.00 0.00 0.00; In 0.57 0.33 -1.73; In -1.81 -1.22 0.05; O -1.70 -0.61 -2.04; O -1.23 -1.72 2.00; O 1.16 2.56 0.80; O 0.97 -1.76 -2.13; O -0.70 1.96 -2.30; O -3.10 0.53 0.05; In 0.87 -2.18 2.15; In 0.97 -3.02 -0.42; O -1.63 1.69 2.19; O 0.94 1.04 2.92; Ge -0.47 2.85 1.47; O 2.75 1.25 -1.35; O -1.16 -3.21 -0.63", "H's_wavenumbers_cm⁻¹": [1350, 764, 629], "trapped_electrons'_Kohn–Sham_level_eV": {"r²SCAN": -0.65, "HSE06": -1.28, "DD-PBE0": -2.03, "HISS": -1.91}, "formation_energy_eV": {"r²SCAN": 4.41, "HSE06": 4.22, "DD-PBE0": 3.92, "HISS": 4.51}, "of_which_the_images'_correction_in_r²SCAN_eV": 0.11, "to_add_for_a_free_energy_eV": {"note": "Those two gases can't be in equilibrium together. In H₂, water sets a far lower potential for O, which wasn't calculated."}}], "level_(+1/−1)_from_the_conduction_edge_eV": {"r²SCAN": 0.88, "HSE06": 0.77, "DD-PBE0": 0.44, "HISS": 0.57}, "that_level_with_the_lower_forms_one_hop_away_eV": {"r²SCAN": 0.91, "HSE06": 0.81, "DD-PBE0": 0.46, "HISS": 0.48}, "stable_charge_at_the_conduction_edge,_before_any_hop": {"r²SCAN": "+1", "HSE06": "+1", "DD-PBE0": "+1", "HISS": "+1"}, "those_methods_agree_on_it": true, "formation_energy_of_this_site's_vacancy_with_no_H,_before_any_settling_elsewhere,_by_charge_eV": {"+2": {"r²SCAN": 2.74, "HSE06": 2.82, "DD-PBE0": 3.51, "HISS": 3.8, "HSE06, relaxed": 2.86}, "0": {"r²SCAN": 3.58, "HSE06": 3.43, "DD-PBE0": 3.49, "HISS": 4.0, "HSE06, relaxed": 3.43}}, "energy_of_filling_it_from_H₂,_for_each_H,_with_electrons_at_the_conduction_edge_eV": {"from charge 0 to +1": {"r²SCAN": -0.93, "HSE06": -0.75, "DD-PBE0": -0.45, "HISS": -0.64, "HSE06, relaxed": -0.71}, "from charge +2 to +1": {"r²SCAN": -0.09, "HSE06": -0.13, "DD-PBE0": -0.47, "HISS": -0.45, "HSE06, relaxed": -0.14}}, "notes": ["At charge 0, in r²SCAN, HSE06 and relaxed HSE06, the highest filled level lies over the conduction edge or within 0.6 eV of it, so in a larger cell the band may take its electrons.", "At charge −1, relaxing in HSE06 led to another structure, with a move of 0.6 Å, so that has no value.", "At charge −1, the film doesn't go back once the defect is undone, but in r²SCAN stays 0.78 eV over where it began."], "note_on_the_runs": "A run of rough relaxations has up to four, with the time of all and the steps of the longest.", "run_times": ["rough r²SCAN relaxations of a search, in our DFT code, 75 runs (155 atoms): 90 to 2,565 s each on 4 vCPUs (AMD EPYC, AMD EPYC 9755, Intel Xeon).", "relaxations with a learned potential, and not DFT, 2 runs (155 atoms): 7 to 8 s each on one shared H100.", "r²SCAN relaxation and single point, in our DFT code, 7 runs (155 atoms): 132 to 656 s each on 8 vCPUs (AMD EPYC, AMD EPYC 9755, Intel Xeon).", "single points in HSE06, DD-PBE0, HISS, with the search for lower states, in our DFT code, 6 runs (155 atoms): 52 to 90 s each on one H100.", "HSE06 relaxation and single point, in our DFT code, 6 runs (155 atoms): 22 to 60 s each on one H100.", "r²SCAN force constants by finite differences, in our DFT code, 3 runs (155 atoms): 244 to 358 s each on 8 vCPUs (AMD EPYC 9755, Intel Xeon).", "the molecule O₂ in each method, in our DFT code (2 atoms): 46 s on one H200.", "the molecule H₂ in each method, in our DFT code (2 atoms): 46 s on one H200.", "single points in r²SCAN, HSE06, DD-PBE0, HISS, with the search for lower states, in our DFT code (155 atoms): 118 s on one H100.", "single points in HSE06, with the search for lower states, in our DFT code (155 atoms): 48 s on one H100."]}